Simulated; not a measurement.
{"formula": "Ba2TiGe2O8", "space_group": "P4bm", "property": "a calculation that gave no result", "of": {"calculation": "a switching path"}, "method": {"name": "a switching path, for the crystal as relaxed in r²SCAN", "program": "The DFT code for the ground state"}, "notes": ["The remaining notes are on the crystal's structure and ground state.", "A measured crystal that otherwise matches it is reported with a distortion to a lower symmetry, which the calculated one lacks.", "In a wide-gap oxide of Ti, V, Nb, Ta, Mo or W, the gap in r²SCAN is typically 0 to 15% below the measured edge of absorption, by our tests."], "structure": {"cell": {"a": 8.762, "c": 5.365}, "sites": [["Ba", "4c", 0.172, 0.672, 0], ["Ti", "2a", 0, 0, 0.4425], ["Ge", "4c", 0.3681, 0.8681, 0.4784], ["O", "2a", 0, 0, 0.7568], ["O", "2b", 0.5, 0, 0.3414], ["O", "4c", 0.3729, 0.8729, 0.7972], ["O", "8d", 0.0806, 0.1985, 0.3296]], "relaxed_in": "r²SCAN", "starting_structure": "a measured one from the Crystallography Open Database"}, "ground_state": {"method": "r²SCAN", "program": "dft", "energy_above_hull_meV_per_atom": 9, "magnetic_order": "none"}, "notes_on_the_results": {"notes": ["The polarisation would be the change from a reference, a non-polar structure halfway to the reversed crystal, and each near one that DFT was given couldn't be relaxed, or changed too far as it relaxed. The search went on to far references, which take a large shear, or a shift of over 1.2 Å for some atom or 0.56 Å as a root mean square. Their paths' values are printed only for comparison, since a real crystal may well not switch by so long a route. A far one, in space group P2_1/c, lies 57.8 meV per atom above the crystal. Its unrelaxed path's barrier is 393 meV per atom, and it carries 9.7 μC/cm². A far one, in space group P2/c, lies 139 meV per atom above the crystal. Its unrelaxed path's barrier is 422 meV per atom, and it carries 9.7 μC/cm². Of three far references that were found, DFT was given only the two that a learned potential, PET-OMat, chose after relaxing each itself. No value here is the potential's.", "The remaining notes are on the crystal's structure and ground state.", "The crystal's relaxation began in space group Cmm2 with 26 atoms in the primitive cell, and ended within 0.03 Å of the higher symmetry of space group P4bm."]}, "run_times": {"this_calculation": ["r²SCAN relaxation, 2 runs (26 atoms, 24 k-points): 14 s (2 steps) and 35 s (10 steps) on 4 vCPUs (AMD EPYC).", "r²SCAN relaxation, 4 runs (26 atoms, 24 k-points): from 9 s (2 steps) to 46 s (16 steps) on 16 vCPUs, summing to 87 s.", "r²SCAN single point (26 atoms, 108 k-points): 28 s on 4 vCPUs (AMD EPYC).", "r²SCAN single point, 2 runs (26 atoms): 12 s (112 k-points) and 17 s (96 k-points) on 16 vCPUs (AMD EPYC).", "The learned potential PET-OMat, screening of polarisation-switching paths (26 atoms, 3 paths): 26 s on 4 vCPUs (AMD EPYC).", "r²SCAN single point with band energies, 4 runs (26 atoms, 24 k-points): from 9 s (bands at 22 k-points) to 17 s (bands at 79 k-points) on 16 vCPUs (AMD EPYC), summing to 53 s.", "r²SCAN single point with band energies (26 atoms, 24 k-points, bands at 10 k-points): 16 s on 4 vCPUs (AMD EPYC).", "r²SCAN single point with Berry-phase polarisation, 20 runs (26 atoms, 80 k-points): 51 to 71 s each on 16 vCPUs (AMD EPYC), summing to 20 min.", "r²SCAN single point with Berry-phase polarisation (26 atoms, 80 k-points): 83 s on 4 vCPUs (AMD EPYC).", "Together these used 6.4 vCPU-hours."]}}